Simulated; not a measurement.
{"formula": "Zr2PSe2", "space_group": "R-3m", "property": "Bader charges", "method": {"name": "r²SCAN+rVV10, with Bader's analysis of the density", "program": "our DFT code", "known_error": "In our tests on over 100 crystals, our DFT code's and VASP's mean charges of an element differed by 0.01 e in the median, and by about 0.3 e at most, in perchlorates, where our DFT code's match a calculation with all the electrons."}, "notes": ["A Bader charge is not an oxidation state: in a salt it's usually smaller, and in an alloy it also counts how the atoms share the space.", "Our own script averages the atoms' charges, and gives any maximum of the density on a bond between two like atoms of a non-metal or metalloid to those atoms.", "Electrons between the atoms, as in an electride, count as an atom's unless the density has a maximum there."], "values": {"mean_charges_e": {"Zr": 1.87, "P": -1.79, "Se": -0.97}, "mean_basin_volumes_Å3": {"Zr": 13.4, "P": 23.8, "Se": 30.7}}, "structure": {"cell": {"a": 3.736, "c": 27.797}, "sites": [["Zr", "6c", 0, 0, 0.3882], ["P", "3a", 0, 0, 0], ["Se", "6c", 0, 0, 0.2206]], "relaxed_in": "r²SCAN+rVV10", "starting_structure": "a calculated one, made by putting other elements into a structure from the Materials Project or the Crystallography Open Database and relaxing it with the learned potential PET-OMat"}, "ground_state": {"method": "r²SCAN+rVV10", "program": "our DFT code", "energy_above_hull_meV_per_atom": 5, "magnetic_order": "none"}, "run_times": {"this_property": ["Our DFT code, r²SCAN+rVV10 single point with Bader charges (5 atoms, 1,024 k-points): 15 s on 4 vCPUs (AMD EPYC)."]}}